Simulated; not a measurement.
{"material": "amorphous SiO₂/largely crystalline HfO₂ with an oxide layer of 50% Ba and 50% Sr", "family": "dipole layers between amorphous silica and largely crystalline hafnia", "design": {"dopant": "Ba", "codopant": "Sr", "share": 50}, "added_cations_1e14_per_cm2": {"Ba": 3.63, "Sr": 3.63}, "method": "Learned potentials made this structure. NEP89 quenched the two films, and PET-MAD relaxed them, and then, with every mass set to 25 u, melted the middle of the stack at 5000 K, held it at 3200 K for 4.5 ps, cooled it to 1400 K in 9 ps and then to 100 K, and relaxed it. r²SCAN at 500 eV (PAW, Γ point, dipole correction) then relaxed it for up to 12 steps, towards 0.12 eV/Å. Atoms tagged 0 stayed where the potentials put them, and those tagged 2 moved as one body. The undoped stacks' and crystalline oxides' values were calculated beforehand in the DFT code, with the same PAW files. A threshold shift is the vacuum step of a blank, which is the same stack with a layer of HfO₂, less this stack's.", "check_against_measurements": "This method missed its check: for six elements, differences between mean shifts were 0.32 V off, where 0.25 was allowed and predicting no change gives 0.44. That supports a large change's direction, and not its size. The other quantities are unchecked. No measured shift was compared for Ba. Measured with Sr alone, in other stacks: the most negative of five caps of unknown dose (Kirsch et al., Applied Physics Letters, 2008), whose shifts were 0.25 to 0.6 V in size (Sivasubramani et al., VLSI Symposium 2007).", "limits": "There is no silicon channel, gate metal or fixed charge, and the layer was put at the interface by hand. The potentials have no explicit long-range electrostatics. PET-MAD's energies favour large dipoles more than r²SCAN's do, so it probably exaggerates differences between layers. The slab's free faces can set its gap. The melt's height is fixed by an assumed volume for each oxide, which the added thickness mostly repeats.", "note": "This is one small glass. Its step scatters from glass to glass by 0.6 to 1.2 V, depending on the layer, so only the mean of many is a prediction. A state's shares are as the DFT code divides it among the atoms, and another division would give other shares.", "zero_of_the_shifts": "The blank only adds HfO₂ to HfO₂, which should shift nothing, yet its vacuum step lies 0.26 ± 0.05 V from that of the stack with no layer, for an unknown cause. So the zero of these shifts is unsure by about that much, and those from the blank were mostly more negative than the measured ones.", "threshold_shift_of_all_cells_V": {"mean": -1.174, "standard_error": 0.09, "cells": 127, "mean_from_the_stack_with_no_layer": -0.912}, "r2SCAN": {"vacuum_step_hafnia_less_silica_eV": -0.86, "slab_gap_eV": 3.759, "highest_filled_state_shares": {"Si": 0.03, "O": 0.94, "Hf": 0.02, "Sr": 0.01, "Ba": 0.0}, "lowest_empty_state_shares": {"Si": 0.0, "O": 0.39, "Hf": 0.61, "Sr": 0.0, "Ba": 0.0}, "threshold_shift_V": -0.545, "largest_force_left_eV_per_angstrom": 0.403, "dopants": {"Ba": {"effective_coordination_number": 5.58, "oxygen_bond_angstrom": 2.741, "share_of_its_oxygens_on_Si": 0.71, "share_of_its_oxygens_on_Hf": 0.38}, "Sr": {"effective_coordination_number": 5.28, "oxygen_bond_angstrom": 2.526, "share_of_its_oxygens_on_Si": 0.8, "share_of_its_oxygens_on_Hf": 0.4}}, "Si_O_Si_bridges": 38, "oxygens_on_one_Si": 20, "O_O_bonds": 0}, "structure_from_the_learned_potentials": {"cell_angstrom": [10.5, 10.5, 29.0], "elements": "Si O Si O O Si Si O Si O O O O Si O Si O O O O Si O Si O O Si Si Si O O O O Si O O Si O O O Si O O O Si O Si O O O O O O O Si Si O O O O O O O Si Si Si O Si O O Si O O O Hf O O O Hf Hf O Hf O O O O O O O O O O Hf O O O Hf O O O Hf O O O O O Hf O O O Hf O Hf O Hf Hf O Hf O O O O O Hf Hf O Hf Hf O O O Hf O Hf Hf O O Hf O O O Hf O Hf Hf Sr Sr Sr Ba Ba Sr Ba O O O O Ba O O O O", "tags": "0000110001101111111110100001111010101101010011010100110011100000000011001221112122121221222111111121221122212212212212111222111122122112212221111111111111111111", "positions_angstrom": [[4.75, 7.036, 8.487], [2.42, 5.132, 5.741], [0.911, 1.338, 6.006], [9.968, 1.146, 5.237], [8.947, 0.766, 13.306], [7.562, 5.825, 9.243], [4.015, 5.354, 6.119], [6.361, 6.863, 8.697], [9.177, 10.267, 5.67], [10.401, 8.519, 9.614], [7.575, 5.052, 13.103], [8.077, 5.046, 7.84], [2.328, 7.782, 11.841], [3.494, 0.607, 10.365], [6.757, 5.009, 10.451], [10.482, 0.299, 13.462], [4.28, 7.077, 10.026], [7.128, 9.574, 11.774], [4.344, 1.025, 9.021], [2.409, 8.364, 9.141], [1.24, 4.636, 9.267], [4.184, 5.686, 7.728], [3.31, 9.689, 17.253], [8.884, 2.545, 7.952], [4.571, 6.675, 5.331], [6.017, 2.934, 6.094], [1.333, 4.062, 6.335], [6.408, 5.479, 12.055], [3.439, 10.464, 15.889], [5.01, 4.841, 12.459], [1.924, 0.57, 9.887], [9.097, 10.41, 7.31], [9.882, 3.466, 11.246], [2.568, 8.235, 5.35], [2.225, 4.511, 10.494], [8.727, 3.839, 6.979], [0.413, 10.225, 11.915], [6.872, 1.001, 9.704], [7.56, 3.459, 5.889], [6.411, 8.571, 12.85], [10.188, 4.301, 6.342], [10.105, 4.575, 12.466], [1.618, 2.688, 5.5], [0.97, 7.788, 8.703], [0.979, 6.176, 8.838], [0.588, 0.801, 10.73], [4.386, 8.223, 7.427], [8.434, 2.831, 11.304], [6.209, 0.022, 7.346], [9.762, 0.714, 9.737], [0.701, 8.116, 7.168], [10.209, 9.089, 5.15], [10.256, 4.124, 9.786], [3.171, 8.17, 10.569], [6.171, 10.5, 5.716], [0.667, 1.459, 7.606], [8.634, 6.702, 9.965], [6.396, 7.113, 12.135], [3.634, 1.657, 11.542], [5.818, 1.536, 5.255], [7.659, 10.104, 5.14], [1.819, 3.884, 7.856], [4.148, 8.184, 5.804], [5.887, 1.155, 8.456], [1.2, 8.951, 5.864], [4.926, 4.071, 5.702], [9.696, 1.158, 8.196], [5.078, 9.391, 5.215], [9.511, 6.729, 13.833], [9.083, 5.137, 13.738], [1.77, 10.483, 5.876], [5.759, 2.565, 7.665], [4.478, 2.922, 18.518], [4.392, 2.456, 23.436], [0.392, 9.459, 21.847], [9.999, 0.916, 18.996], [3.479, 4.447, 15.882], [5.526, 9.402, 19.71], [7.058, 7.706, 22.333], [1.77, 4.158, 20.26], [4.395, 5.954, 23.434], [3.249, 0.706, 23.857], [6.708, 0.622, 20.142], [5.691, 7.704, 23.805], [7.346, 8.532, 14.222], [0.394, 5.958, 21.847], [5.643, 9.458, 21.849], [8.842, 7.155, 16.573], [0.44, 4.206, 23.802], [8.168, 2.456, 22.044], [8.171, 5.956, 22.042], [6.052, 2.489, 19.495], [6.818, 7.712, 20.179], [4.222, 10.273, 18.488], [6.652, 4.28, 20.128], [5.624, 6.05, 19.686], [6.549, 6.202, 17.913], [1.708, 0.692, 20.264], [8.499, 4.206, 23.855], [0.299, 5.579, 19.749], [5.64, 2.457, 21.848], [3.251, 7.707, 23.856], [6.165, 1.586, 13.145], [9.087, 6.304, 19.226], [0.389, 2.455, 21.844], [9.644, 2.455, 23.432], [3.248, 4.206, 23.86], [1.368, 7.674, 20.113], [5.69, 4.205, 23.805], [9.647, 9.455, 23.435], [9.249, 9.086, 19.063], [9.644, 5.955, 23.432], [0.442, 0.707, 23.804], [7.486, 1.152, 11.923], [1.807, 4.206, 22.331], [2.921, 9.457, 22.045], [0.75, 2.449, 19.577], [5.643, 5.955, 21.848], [1.486, 5.782, 18.091], [1.857, 9.282, 18.048], [9.854, 3.853, 19.308], [8.501, 0.708, 23.86], [4.394, 9.456, 23.434], [7.057, 0.706, 22.334], [4.28, 7.772, 19.875], [8.022, 7.624, 18.3], [9.087, 8.398, 15.078], [8.635, 10.084, 16.35], [2.918, 2.457, 22.046], [2.922, 5.955, 22.045], [8.292, 0.281, 18.136], [5.691, 0.708, 23.806], [1.807, 0.705, 22.33], [2.764, 7.277, 18.602], [7.321, 2.095, 17.964], [8.169, 9.456, 22.051], [1.809, 7.706, 22.331], [6.76, 9.342, 18.111], [8.5, 7.703, 23.859], [0.442, 7.707, 23.803], [7.057, 4.206, 22.331], [9.189, 4.349, 15.09], [0.585, 9.646, 19.643], [2.994, 4.049, 17.697], [8.045, 8.99, 9.48], [0.015, 7.099, 11.596], [8.565, 4.427, 17.324], [5.113, 6.348, 15.389], [6.039, 0.416, 15.286], [2.771, 9.711, 13.531], [2.577, 3.28, 13.322], [0.14, 9.358, 14.258], [1.594, 2.694, 17.846], [3.732, 8.072, 16.999], [3.962, 5.601, 18.685], [4.478, 3.743, 10.075], [1.194, 1.227, 13.912], [5.014, 8.93, 13.558], [3.926, 9.606, 10.842], [0.524, 2.285, 11.407]]}, "structure_after_r2SCAN": {"cell_angstrom": [10.5, 10.5, 29.0], "elements": "Si O Si O O Si Si O Si O O O O Si O Si O O O O Si O Si O O Si Si Si O O O O Si O O Si O O O Si O O O Si O Si O O O O O O O Si Si O O O O O O O Si Si Si O Si O O Si O O O Hf O O O Hf Hf O Hf O O O O O O O O O O Hf O O O Hf O O O Hf O O O O O Hf O O O Hf O Hf O Hf Hf O Hf O O O O O Hf Hf O Hf Hf O O O Hf O Hf Hf O O Hf O O O Hf O Hf Hf Sr Sr Sr Ba Ba Sr Ba O O O O Ba O O O O", "tags": "0000110001101111111110100001111010101101010011010100110011100000000011001221112122121221222111111121221122212212212212111222111122122112212221111111111111111111", "positions_angstrom": [[4.75, 7.036, 8.487], [2.42, 5.132, 5.741], [0.911, 1.338, 6.006], [9.968, 1.146, 5.237], [9.109, 0.615, 13.252], [7.553, 5.807, 9.219], [4.015, 5.354, 6.119], [6.361, 6.863, 8.697], [9.177, 10.267, 5.67], [10.406, 8.505, 9.617], [7.598, 4.975, 12.916], [8.077, 5.046, 7.84], [2.39, 7.67, 11.845], [3.525, 0.539, 10.298], [6.721, 4.924, 10.345], [10.62, 0.066, 13.367], [4.286, 7.013, 10.019], [7.332, 9.467, 11.704], [4.339, 0.979, 8.944], [2.419, 8.294, 9.152], [1.228, 4.63, 9.254], [4.184, 5.686, 7.728], [3.886, 8.388, 17.096], [8.884, 2.545, 7.952], [4.571, 6.675, 5.331], [6.017, 2.934, 6.094], [1.333, 4.062, 6.335], [6.39, 5.43, 11.92], [3.827, 9.394, 15.898], [5.063, 4.704, 12.423], [1.973, 0.492, 9.784], [9.097, 10.41, 7.31], [9.946, 3.298, 11.195], [2.568, 8.235, 5.35], [2.207, 4.548, 10.488], [8.727, 3.839, 6.979], [0.539, 10.09, 11.81], [6.85, 0.99, 9.714], [7.56, 3.459, 5.889], [6.521, 8.477, 12.735], [10.188, 4.301, 6.342], [10.173, 4.291, 12.485], [1.618, 2.688, 5.5], [0.97, 7.788, 8.703], [0.922, 6.163, 8.824], [0.648, 0.673, 10.648], [4.386, 8.223, 7.427], [8.491, 2.695, 11.248], [6.209, 0.022, 7.346], [9.784, 0.658, 9.712], [0.701, 8.116, 7.168], [10.209, 9.089, 5.15], [10.274, 4.055, 9.777], [3.199, 8.11, 10.572], [6.171, 10.5, 5.716], [0.667, 1.459, 7.606], [8.627, 6.647, 9.98], [6.344, 7.052, 11.957], [3.713, 1.63, 11.428], [5.818, 1.536, 5.255], [7.659, 10.104, 5.14], [1.819, 3.884, 7.856], [4.148, 8.184, 5.804], [5.887, 1.155, 8.456], [1.2, 8.951, 5.864], [4.926, 4.071, 5.702], [9.696, 1.158, 8.196], [5.078, 9.391, 5.215], [9.633, 6.413, 13.679], [9.079, 4.89, 13.624], [1.77, 10.483, 5.876], [5.759, 2.565, 7.665], [5.031, 1.483, 18.218], [5.074, 1.017, 23.151], [1.074, 8.02, 21.563], [10.63, -0.465, 18.741], [4.109, 2.949, 15.594], [6.178, 7.963, 19.446], [7.74, 6.267, 22.048], [2.495, 2.737, 19.949], [5.076, 4.515, 23.15], [3.931, -0.733, 23.573], [7.35, -0.783, 19.88], [6.373, 6.265, 23.52], [7.446, 8.237, 14.075], [1.076, 4.519, 21.562], [6.324, 8.019, 21.564], [9.45, 6.787, 16.299], [1.121, 2.766, 23.517], [8.85, 1.017, 21.759], [8.852, 4.517, 21.757], [6.527, 1.094, 19.338], [7.512, 6.271, 19.902], [4.814, 8.899, 18.361], [7.24, 2.863, 19.873], [6.303, 4.641, 19.375], [7.345, 4.776, 17.67], [2.342, -0.729, 19.986], [9.18, 2.767, 23.57], [1.026, 4.182, 19.463], [6.321, 1.018, 21.564], [3.932, 6.268, 23.572], [6.401, 1.546, 13.294], [10.011, 4.924, 18.502], [1.071, 1.016, 21.56], [10.326, 1.016, 23.147], [3.93, 2.768, 23.575], [2.07, 6.234, 19.833], [6.372, 2.766, 23.52], [10.328, 8.016, 23.151], [9.807, 7.763, 18.948], [10.325, 4.516, 23.148], [1.124, -0.732, 23.52], [7.57, 1.045, 11.956], [2.489, 2.767, 22.047], [3.602, 8.018, 21.76], [1.382, 1.034, 19.302], [6.324, 4.516, 21.563], [2.217, 4.367, 17.791], [2.453, 7.866, 17.823], [10.485, 2.473, 19.229], [9.182, -0.731, 23.575], [5.076, 8.017, 23.149], [7.739, -0.733, 22.049], [4.959, 6.315, 19.589], [8.714, 6.307, 18.009], [9.237, 8.084, 14.869], [8.9, 9.622, 16.155], [3.599, 1.018, 21.762], [3.603, 4.516, 21.76], [8.789, -0.952, 18.088], [6.372, -0.731, 23.522], [2.488, -0.734, 22.045], [3.465, 5.898, 18.271], [7.869, 0.893, 17.912], [8.851, 8.017, 21.766], [2.491, 6.267, 22.046], [7.386, 7.983, 17.867], [9.182, 6.264, 23.574], [1.123, 6.268, 23.518], [7.738, 2.767, 22.046], [8.855, 4.072, 14.979], [1.187, 8.228, 19.394], [3.579, 2.663, 17.419], [8.065, 8.95, 9.428], [0.089, 6.927, 11.508], [9.181, 2.962, 17.166], [6.006, 4.648, 15.199], [6.209, 0.038, 15.33], [2.885, 9.346, 13.648], [2.64, 3.057, 13.22], [0.249, 9.047, 14.022], [2.094, 1.384, 17.533], [4.392, 6.828, 16.723], [4.72, 4.243, 18.218], [4.427, 3.71, 9.965], [1.331, 0.944, 13.921], [5.203, 9.121, 13.321], [3.954, 9.546, 10.779], [0.614, 2.153, 11.335]]}, "run_times": ["melt and quench of 2 cells with the learned potential PET-MAD, 64 runs (160 atoms): 2,020 to 5,320 s each on 4 vCPUs (AMD EPYC, Intel Xeon).", "r²SCAN relaxation, 127 runs (160 atoms): 115 to 1,219 s each on 16 vCPUs (AMD EPYC, Intel Xeon).", "HSE06 single point, 4 runs (160 atoms): 393 to 486 s each on 16 vCPUs (AMD EPYC)."]}